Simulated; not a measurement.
{"formula": "CsPd(SO4)2", "space_group": "C2/m", "property": "relaxed structure and formation energy", "method": {"name": "r²SCAN", "program": "dft", "known_error": "On oxides and halides in our tests, it missed measured formation enthalpies by 0.07 eV per atom and volumes by 1% on average. Its competing phases and elements may have used any of our builds. Put on one zero, their energies agreed within 0.13 meV per atom in nine of ten, but about one magnetic run in fifty ended in another state."}, "notes": ["A learned potential took the relaxation's first steps, and DFT finished it. No distortion of lower symmetry was looked for, except any that an order of spins or orbitals brings, so the crystal may be unstable against one.", "The hull is built from a list of measured and predicted phases of these elements, in the same method. Most of those were relaxed by a learned potential and then loosely by DFT, which in a few left the potential's cell as it was.", "In our tests the cohesive energies of 22 transition metals missed by 0.4 eV per atom on average, and a compound carries its elements' errors in proportion.", "A label such as O1 counts that element's sites, in the structure's order.", "Our list of phases has no other structure of this formula, so none was compared.", "Its gap is called direct or indirect in the zone of the magnetic cell, which is twice as large as the crystal's primitive cell and folds its bands.", "r²SCAN can choose the wrong magnetic order, or give one to a crystal that really has none."], "caution": "Some of these results are doubtful; see the notes after them.", "structure": {"cell": {"a": 8.454, "b": 5.179, "c": 8.695, "beta": 94.32}, "sites": [["Cs", "2a", 0, 0, 0], ["Pd", "2c", 0, 0, 0.5], ["S", "4i", 0.3809, 0, 0.6776], ["O", "4i", 0.2646, 0, 0.5457], ["O", "4i", 0.32, 0, 0.8293], ["O", "8j", 0.0122, 0.2654, 0.3288]], "relaxed_in": "r²SCAN", "before_relaxation": {"source": "a calculated one from the Alexandria database", "space_group": "C2/m", "cell": {"a": 8.661, "b": 5.233, "c": 8.813, "beta": 93.81}, "sites": [["Cs", "2a", 0, 0, 0], ["Pd", "2c", 0, 0, 0.5], ["S", "4i", 0.3778, 0, 0.6795], ["O", "4i", 0.2621, 0, 0.551], ["O", "4i", 0.3207, 0, 0.8322], ["O", "8j", 0.0173, 0.2654, 0.328]]}}, "values": {"formation_energy_eV_per_atom": -1.38, "energy_above_hull_meV_per_atom": 0, "cohesive_energy_eV_per_atom": 4.17, "band_gap_eV": 0.83, "gap_is_direct": false, "least_direct_gap_eV": 0.88, "density_g_per_cm3": 3.77, "volume_Å3_per_atom": 15.82, "magnetic_order": "antiferromagnetic", "kind_of_order_is_decided_in_this_method": true, "net_moment_μB_per_formula_unit": 0.0, "dimensions_of_bonding": 3, "is_polar": false, "nearest_neighbours_Å": {"S–O": 1.45, "Pd–O": 2.03, "Cs–O": 3.17}, "neighbours": {"Cs": "10 O (4 at 3.17, 2 at 3.18 and 4 at 3.30 Å)", "Pd": "6 O (4 at 2.03 and 2 at 2.24 Å)", "S": "4 O (2 at 1.45 and 2 at 1.52 Å)", "O1": "1 S at 1.45 Å and 1 Pd at 2.24 Å (S–O–Pd 138°)", "O2": "1 S at 1.45 Å and 3 Cs (1 at 3.18 and 2 at 3.30 Å)", "O3": "1 S at 1.52 Å, 1 Pd at 2.03 Å (S–O–Pd 129°) and 1 Cs at 3.17 Å"}, "lowest_mixture_of_other_formulas": [{"formula": "PdSO4", "space_group": "P4_2/m", "share_of_atoms": 0.5, "formation_energy_eV_per_atom": -1.07, "structure_is_from": "OQMD"}, {"formula": "Cs2S2O7", "space_group": "P-1", "share_of_atoms": 0.458, "formation_energy_eV_per_atom": -1.809, "structure_is_by_analogy": true}, {"formula": "O2", "space_group": "C2/m", "share_of_atoms": 0.042, "formation_energy_eV_per_atom": -0.028, "structure_is_from": "the Materials Project"}], "energy_above_that_mixture_meV_per_atom": -15}, "notes_on_the_results": {"notes": ["Through its 6 O, Pd shares corners with 6 S. Through its 4 O, S shares corners with 3 Pd. That count leaves out Cs.", "The formation energy is relative to bcc Cs, fcc Pd (ferromagnetic in r²SCAN, unlike the real metal; the moments lower that metal by about 10 meV per Pd atom), orthorhombic S₈ and O₂ molecules.", "The relaxed crystal is itself among the listed phases, one from Alexandria.", "Without a U, the gap in r²SCAN of a compound with moments on an open d shell can be several times too narrow."]}, "run_times": {"relaxation_and_ground_state": ["The learned potential PET-MAD, first guess at the structure, which DFT may not use (12 atoms): 13 s on 4 vCPUs (Intel Xeon).", "r²SCAN single point, 6 runs (12 atoms): from 9 s (64 k-points, light settings) to 17 s (72 k-points, spin-polarised, light settings) on 4 vCPUs (Intel Xeon), summing to 87 s.", "r²SCAN single point, 9 runs (spin-polarised): from 7 s (24 atoms, 36 k-points, light settings) to 26 s (12 atoms, 240 k-points) on 16 vCPUs (Intel Xeon), summing to 2.0 min.", "r²SCAN relaxation (12 atoms, 96 k-points, spin-polarised, 7 steps): 15 s on 16 vCPUs (Intel Xeon).", "r²SCAN single point with band energies, 3 runs (24 atoms, 120 k-points, spin-polarised): from 25 s (bands at 15 k-points) to 54 s (bands at 133 k-points) on 16 vCPUs (Intel Xeon), summing to 1.8 min.", "Together these used 73 vCPU-minutes."]}}